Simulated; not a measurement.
{"material": "LiCu2P2", "space_group": "I4/mmm (139)", "method": "Plane-wave PAW DFT in our DFT code, on a perfect, fully ordered crystal, which may really be disordered, or stable only at another pressure or temperature. The main method, r²SCAN, relaxed it at 0 K within its space group, and searched its primitive cell for a lower electronic or magnetic state. Its Fermi surface is in r²SCAN, PBEsol, LAK (the meta-GGA of Lebeda, Aschebrock and Kümmel) and HSE06, all from that structure and any moments, with no further search. Spin–orbit coupling is left out unless it's named. The interpolated bands were cut into sheets at a row of energies, for a thermal mean at 295 K, and Chambers's formula was summed over the electrons' semiclassical orbits on them, without magnetic breakdown. Except in any section on phonons, the scattering isn't calculated. Every state is assumed to have either the same mean free path λ or the same relaxation time, whose size then cancels from the weak-field Hall coefficient.", "definitions": "The Hall tensor R is that of E = (R B) × J, and is negative for electrons. Its mean is a third of its trace. The Hall density is 1/|eR|, from that mean, and counts the carriers only for a single round pocket. ρλ is the resistivity times an equal path, and its mean is that of the mean conductivity. The Hall mobility is the size of the mean R over the mean resistivity, so in an anisotropic metal it mixes directions. It's left out where the anisotropy is extreme, or puts it above the mobility for every choice of axes. The ballistic conductance is per area of the named plane. x lies along a, y in the plane of a and b, and z at right angles to both.", "tests": "Our tests, as shares of a Hall tensor's largest component (or of 0.5e-10 m³/C, if that is more), for assumed scattering: in the main method, finer meshes and sheets moved about 4,000 metals' tensors at 0 K by a median 0.3%, about one in 100 by over 10%, and the worst by 56%. Our own sum over the triangles stands in for the orbits where the usual sheets failed, where ρλ differs over tenfold between directions, or where the tensors at 0 and 295 K lie very far apart. In PBEsol, VASP with BoltzTraP2 repeated 131 cells of up to 8 atoms within a median 2.5% for equal paths and 5% for equal times, though a tenth were over about 20% off, and the worst 73%. The finer settings moved the mean transverse magnetoresistance at 100 T nm by a median 0.3% of itself and up to 20%, where it's over 0.001%. HSE06's k-mesh is twice as coarse as the others', and neither it nor the phonons' meshes were tested.", "lab_check": "Our Hall coefficients missed their lab check, which was fixed beforehand for equal paths. In 15 nonmagnetic compounds at room temperature, two of them silicides and none an aluminide, the main method's differed from the measured ones by a median 59%, with one sign wrong, and 5 of 14 elements' signs were wrong too. For equal times the compounds' differed by 57%, with no sign wrong. With the phonons' own scattering they differed by 39%, with no sign wrong, in the 14 that gave a value. Most of the measurements are of films or were read off figures, and three doubtful ones were left out. Other studies of three of our worst misses, which we looked for only afterwards, differ from those used by up to tenfold and lie nearer to ours, so these figures may overstate our errors up to twofold.", "with_the_phonons'_scattering": "Its phonons weren't calculated, so its stability is unchecked too.", "Hall_coefficient_at_295_K_for_assumed_scattering_1e-10_m3_C": {"r²SCAN": {"equal_mean_free_paths": {"field along a": 2.65, "field along c": 1.55, "mean": 2.28}, "equal_relaxation_times": {"field along a": 2.43, "field along c": 1.43, "mean": 2.1}}, "PBEsol": {"equal_mean_free_paths": {"field along a": 2.62, "field along c": 1.49, "mean": 2.25}, "equal_relaxation_times": {"field along a": 2.31, "field along c": 1.35, "mean": 1.99}}, "LAK": {"equal_mean_free_paths": {"field along a": 2.69, "field along c": 1.6, "mean": 2.33}, "equal_relaxation_times": {"field along a": 2.58, "field along c": 1.51, "mean": 2.22}}, "HSE06": {"equal_mean_free_paths": {"field along a": 2.67, "field along c": 1.59, "mean": 2.31}, "equal_relaxation_times": {"field along a": 2.58, "field along c": 1.46, "mean": 2.21}}}, "its_mean_for_equal_paths": {"sign": "All 4 methods with a value have it positive, though they share that assumption.", "range_across_methods_1e-10_m3_C": 0.08, "as_percent_of_their_mean_size": 3.5}, "from_that_mean": {"r²SCAN": {"sign": "as of holes", "Hall_density_1e22_per_cm3": 2.73, "Hall_density_per_atom": 0.386, "Hall_mobility_for_each_nm_of_path_cm2_V_s": 1.33}, "PBEsol": {"sign": "as of holes", "Hall_density_1e22_per_cm3": 2.78, "Hall_density_per_atom": 0.392, "Hall_mobility_for_each_nm_of_path_cm2_V_s": 1.31}, "LAK": {"sign": "as of holes", "Hall_density_1e22_per_cm3": 2.68, "Hall_density_per_atom": 0.379, "Hall_mobility_for_each_nm_of_path_cm2_V_s": 1.35}, "HSE06": {"sign": "as of holes", "Hall_density_1e22_per_cm3": 2.7, "Hall_density_per_atom": 0.382, "Hall_mobility_for_each_nm_of_path_cm2_V_s": 1.34}}, "by_band_in_r²SCAN_for_equal_paths": {"about": "The bands near the Fermi level, upwards in energy, but for those with next to no part. Two that a screw axis sticks together on a face of the zone count as one.", "bands": [{"percent_of_the_conductivity": 28.2, "part_of_the_mean_Hall_coefficient_1e-10_m3_C": 1.74}, {"percent_of_the_conductivity": 71.8, "part_of_the_mean_Hall_coefficient_1e-10_m3_C": 0.544}]}, "magnetoresistance": {"about": "The rise of the resistivity in a field, in % and to no finer than 0.001, for equal paths. It depends only on the field times the path. A mean is over fields and currents along x, y and z. These values have no lab check.", "transverse_mean": {"r²SCAN": {"100 T nm": 0.25, "1000 T nm": 9.5}, "PBEsol": {"100 T nm": 0.28, "1000 T nm": 10.0}, "LAK": {"100 T nm": 0.23, "1000 T nm": 9.2}, "HSE06": {"100 T nm": 0.24, "1000 T nm": 9.5}}, "longitudinal_mean": {"r²SCAN": {"100 T nm": 0.14, "1000 T nm": 7.4}, "PBEsol": {"100 T nm": 0.15, "1000 T nm": 7.6}, "LAK": {"100 T nm": 0.14, "1000 T nm": 7.3}, "HSE06": {"100 T nm": 0.15, "1000 T nm": 7.5}}, "in_r²SCAN_at_100_T_nm": {"field along x": {"current along x": 0.16, "current along y": 0.21, "current along z": 0.33}, "field along y": {"current along x": 0.21, "current along y": 0.16, "current along z": 0.33}, "field along z": {"current along x": 0.22, "current along y": 0.22, "current along z": 0.12}}}, "Fermi_surface": {"r²SCAN": {"rho_lambda_1e-16_ohm_m2": {"along a": 17.5, "along c": 16.7, "mean": 17.2}, "mean_speed_1e5_m_s": 8.44, "ballistic_conductance_1e15_S_m2": {"(001)": 0.431, "(100)": 0.41, "(110)": 0.447, "(101)": 0.428, "(111)": 0.441}}, "PBEsol": {"rho_lambda_1e-16_ohm_m2": {"along a": 17.5, "along c": 16.7, "mean": 17.2}, "mean_speed_1e5_m_s": 8.16, "ballistic_conductance_1e15_S_m2": {"(001)": 0.435, "(100)": 0.411, "(110)": 0.449, "(101)": 0.428, "(111)": 0.442}}, "LAK": {"rho_lambda_1e-16_ohm_m2": {"along a": 17.6, "along c": 16.5, "mean": 17.2}, "mean_speed_1e5_m_s": 8.24, "ballistic_conductance_1e15_S_m2": {"(001)": 0.43, "(100)": 0.409, "(110)": 0.445, "(101)": 0.427, "(111)": 0.44}}, "HSE06": {"rho_lambda_1e-16_ohm_m2": {"along a": 17.3, "along c": 17.0, "mean": 17.2}, "mean_speed_1e5_m_s": 9.89, "ballistic_conductance_1e15_S_m2": {"(001)": 0.425, "(100)": 0.41, "(110)": 0.451, "(101)": 0.428, "(111)": 0.444}}}, "at_0_K": {"Hall_coefficient_1e-10_m3_C": {"r²SCAN": {"equal_mean_free_paths": {"field along a": 2.65, "field along c": 1.55, "mean": 2.28}, "equal_relaxation_times": {"field along a": 2.43, "field along c": 1.43, "mean": 2.1}}}, "largest_change_of_a_component_with_finer_meshes_and_sheets_in_r²SCAN": {"equal_mean_free_paths": {"1e-10_m3_C": 0.002, "percent_of_the_largest_component": 0.1}, "equal_relaxation_times": {"1e-10_m3_C": 0.004, "percent_of_the_largest_component": 0.2}}}, "copper_calculated_likewise": {"Hall_coefficient_at_295_K_1e-10_m3_C": {"with_the_phonons'_scattering": {"r²SCAN": -0.399, "PBEsol": -0.389, "RPBE": -0.477}, "equal_mean_free_paths": {"r²SCAN": -0.357, "PBEsol": -0.358, "LAK": -0.35, "HSE06": -0.375}, "equal_relaxation_times": {"r²SCAN": -0.452, "PBEsol": -0.453, "LAK": -0.444, "HSE06": -0.472}}, "transverse_magnetoresistance_at_100_T_nm_percent": {"r²SCAN": 0.027, "PBEsol": 0.027, "LAK": 0.027, "HSE06": 0.028}}, "structure_in_r²SCAN": {"conventional_cell": {"lengths_A": [3.8572, 3.8572, 9.489], "angles_deg": [90.0, 90.0, 90.0]}, "primitive_vectors_A": [[-1.9286, 1.9286, 4.7445], [1.9286, -1.9286, 4.7445], [1.9286, 1.9286, -4.7445]], "fractional_sites": [["Li", 0.0, 0.0, 0.0], ["Cu", 0.75, 0.25, 0.5], ["Cu", 0.25, 0.75, 0.5], ["P", 0.3871, 0.3871, 0.0], ["P", 0.6129, 0.6129, 0.0]]}, "run_times": ["r²SCAN relaxation of the crystal, with a search for lower electronic states, in our DFT code (5 atoms): 349 s on 32 vCPUs (Intel Xeon).", "r²SCAN Fermi sheets at 295 K, with their orbits in a magnetic field, in our DFT code (5 atoms): 200 s on 16 vCPUs (Intel Xeon).", "r²SCAN Fermi sheets at 0 K, with their orbits in a magnetic field, in our DFT code, 2 runs (5 atoms): 42 to 49 s each on 16 vCPUs (AMD EPYC, Intel Xeon).", "PBEsol Fermi sheets at 295 K, with their orbits in a magnetic field, in our DFT code (5 atoms): 43 s on 16 vCPUs (Intel Xeon).", "LAK Fermi sheets at 295 K, with their orbits in a magnetic field, in our DFT code (5 atoms): 268 s on 16 vCPUs (Intel Xeon).", "HSE06 Fermi sheets at 295 K, with their orbits in a magnetic field, in our DFT code (5 atoms): 421 s on 16 vCPUs (Intel Xeon)."]}